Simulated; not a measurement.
{"film": "amorphous In–Ga oxide (In:Ga = 3:1)", "defect": "a proton", "series": "Protons in whole cells of amorphous In–Ga–Zn oxides, from film to film", "method": "Plane-wave PAW DFT in our DFT code, at the one k-point (¼, ¼, ¼) and at the film's own fixed lattice. r²SCAN found the structures, with the middle of a smooth cutoff at 330 eV in the searches and then at 540 eV. HSE06, DD-PBE0 and HISS are single points at those structures, at 510 eV. DD-PBE0 has 1/ε∞ = 0.255 of exact exchange, by the film's calculated ε∞, and HISS is a double range-separated hybrid. An even number of electrons was relaxed without spin, and then tested for a lower magnetic state in r²SCAN, but not in the hybrids. \"HSE06, relaxed\" has each structure converged again in HSE06. The search alone was at the k-point (½, ½, ½). A site is named by the metals about its O in the perfect film. The proton was relaxed from three starts on every O, and from more on the lower ones, with no anneal of the film. The hydride was relaxed in holes throughout the cell, and again about the lowest. A minimum or a hop wasn't kept if its atoms that move over 0.5 Å are 20 or more, and form a chain across the cell, and so join their own images. A glass can relax for good when it's disturbed. So at low or limiting minima the defect was undone and the film relaxed, and any gain of over 0.05 eV was added back there, and at each minimum that is nearer to that film than to the first. That test can miss a gain, so a low site may still owe some of its depth to one. It can also find a gain that a form hadn't taken, which puts that form too high. At −1, H was also searched throughout the cell as a hydroxyl beside two electrons that metals trap, mostly by drawing two metals together as the O between them made way. That search was at (¼, ¼, ¼), and passed over any form whose undoing left the glass itself lower. Each such form has its own correction for images. It had no hops, so how fast it arises is unknown. The table's energies are r²SCAN single points at 540 eV on the search's structures. An O's lowest minimum may also be one that the search for hops came upon, and the low sites were searched hardest. The cell's lowest were relaxed again at 540 eV. A linear fit of ours, of the hybrids' energies to interatomic distances, then picked any further minima of charge +1 that a hybrid might put under the lowest, and up to three of those were converged too. One was passed over if it lay in another relaxed film, or if its own or a neighbour's undoing showed a gain in r²SCAN, or by that fit one of over half its depth in a hybrid. No value is the fit's. A formation energy has the Fermi level at the same method's conduction edge, with the atoms at rest, counts O from ½O₂ and H from ½H₂, and has Kumagai and Oba's correction for a charge's images, as the mean over the cell's converged structures at that charge. The level is the Fermi level at which the lowest forms that were found at the two charges tie, wherever they lie in the cell. It's counted from that edge, so one in the gap is negative. Lengths, charges and harmonic wavenumbers are r²SCAN's. In, Ga and Zn count as bonded to O within 2.65, 2.35 and 2.5 Å, and to H within 2.45, 2.2 and 2.25. A bond to O is broken or made if it passes that by 0.15 Å on both sides.", "film's_making": "The film is modelled by 8 cubic, periodic and stoichiometric cells of 180 atoms, with no surface and no hydrogen of their own. A learned potential cooled each from a melt, at 10 K/ps from 1,900 to 700 K, at no pressure. r²SCAN relaxed the cells to zero pressure, though a cube keeps a shear stress of about 1 GPa, and aged them: it put a vacancy (neutral, and +2) or a proton at each O, or a hydride beside each metal atom, relaxed, undid that and relaxed again, and kept any form that was over 0.04 eV lower with no O–O or metal–metal bond. A wider search can still find lower ones. A sputtered or ALD film isn't made so, and its structure may differ.", "known_errors": "In six cells of different compositions, r²SCAN's search for the proton went on with more starts at every O and about 70% more hops, which lowered the lowest site in one, by 0.06 eV. An anneal by a learned potential, of 32 ps at up to 900 K, then led to a deeper site in two, by 0.12 and 0.18 eV (9 and 15% of the long-range barrier), or in all six, by up to 0.5, if changes that span the cell count. None of those cells was of lowered density. Some of a site's depth in a hybrid may be a gain of the film's that r²SCAN lacks. The remaining tests were of defects at single sites in such films. Forms in five compositions were relaxed again in cells eight times as large, in r²SCAN at the lower cutoff and with no new search. Some bare vacancies then gave their electrons to the band, and fell by 0.4 to 1.5 eV (30% of r²SCAN's gap or more), so the small cell can hold forms that a film wouldn't. They were all three neutral ones whose filled level lay within 0.3 eV of the conduction edge, three of 13 from there to 0.7, and seven of nine at +1 within 0.6, but none of 13 deeper forms. With electrons kept at the defect, 39 levels moved by 0.05 eV (root mean square; 4% of that gap), and 81 formation energies by 0.06, but 20 others, in which more than five atoms move over 0.5 Å, by 0.18 (15%). At the same structures, 16 r²SCAN levels differed in VASP by 0.04 eV, and 40 formation energies by 0.07 (root mean squares; 3 and 5% of the gap). From each method's conduction edge, 29 levels lay on average 0.57 eV higher in r²SCAN than in the RPA with G₀W₀'s edge, and 0.40 higher in HSE06 (19 and 14% of G₀W₀'s gap). DD-PBE0's and HISS's differed from the RPA's by 2 and 5% of it (root mean squares), though their gaps are 17% wider. Those tests were made before the hydroxyl was searched at −1. With about twice the starts its energy stayed within 0.05 eV at 17 of 24 sites, fell at six, by up to 0.3 eV (about 25% of r²SCAN's gap), and rose at one, by 0.4. A site then also starts from the whole cell's other minima, which lowered about one in eight, by a median of 0.3 eV and up to 1.2. Others may be missed by as much. In cells eight times as large, 20 forms with two electrons trapped beside one H were relaxed again too. Five of the nine whose filled level lay over r²SCAN's conduction edge or within 0.3 eV of it gave them to the band, but none of 11 deeper ones. With their electrons kept, their levels moved by 0.05 eV (root mean square; 3% of r²SCAN's gap). With the hydroxyl, 13 r²SCAN levels differed in VASP by 0.02 eV (2% of the gap), and 11 lay on average 0.57 eV over the RPA's, HSE06's 0.36 over, DD-PBE0's 0.04 under and HISS's 0.06 over (19, 12, 1 and 2% of G₀W₀'s gap). The correction for images puts its whole charge at the H, which by a model of two point charges lowers its level by about 0.02 eV.", "lab_check": "We found no measured thermodynamic level or formation energy of this defect in an amorphous film, so those and their trends with composition are unchecked. r²SCAN and HSE06 make H a shallow donor in crystalline ZnO, In₂O₃ and β-Ga₂O₃, as H or muonium is observed to be, while DD-PBE0 and HISS put its (+1/−1) level 0.3 eV under β-Ga₂O₃'s conduction edge. In dense amorphous InGaZnO₄ each method makes the lowest H⁺ stabler than the lowest H⁻ up to the conduction edge, in all eight cells, and in HSE06 no neutral atom was stable at any of 58 sites, as measured carriers and muons imply. A hydroxyl beside two trapped electrons, which was searched after that check, is stabler than the cell's lowest H⁺ at the edge in one of them in DD-PBE0 and HISS, and in none in r²SCAN or HSE06. With no bar set, H⁻'s filled level there (at the 50 or so sites where it stood out from the valence band) was on average 27% shallower in HSE06 than a measured state that grows with H but may be OH's, and 3 to 6% deeper in HISS and DD-PBE0. Five of hydrogen's harmonic wavenumbers in crystalline ZnO and In₂O₃ were 5.3% from measured ones in r²SCAN (root mean square, with the stretches' anharmonicity taken out), which just misses our bar of 5%. HSE06's gap of amorphous InGaZnO₄ is 21% under measured ones, and DD-PBE0's and HISS's are 8 to 9% over.", "cell": {"name": "cell 6", "atoms": "In54 Ga18 O108", "side_Å": 13.28, "film's_density_g/cm³": 6.51, "defects_per_cm³": "4e+20"}, "table_in_r²SCAN": {"columns": "the O and its metals; and at its lowest minimum, H's distances to that O and to the next in Å, the furthest move of an atom of the film in Å, and the energy. Energies are in eV, over the table's lowest.", "rows": ["72 In4 1.007 1.63 0.5 0.56", "73 In2Ga2 0.975 1.80 0.4 0.83", "74 Ga4 0.971 2.20 0.4 1.00", "75 In3 0.972 2.45 0.4 0.02", "76 In4 0.976 1.96 0.7 0.66", "77 In2Ga 0.981 2.22 0.6 0.54", "78 In2Ga 0.977 1.91 0.4 0.46", "79 In3Ga 0.974 2.39 0.6 0.70", "80 In2Ga 0.981 2.17 0.3 0.39", "81 In3 0.977 2.22 0.8 0.03", "82 In3 0.970 2.22 0.2 0.06", "83 In4 1.006 1.61 0.6 0.21", "84 In2Ga 0.973 1.98 0.7 0.06", "85 In3Ga 0.990 1.79 0.7 0.80", "86 In3Ga 0.999 1.75 0.5 0.74", "87 In4 1.041 1.46 0.3 0.59", "88 In2Ga 0.980 2.01 0.5 0.77", "89 In4 0.973 2.05 0.7 0.96", "90 In3 0.992 1.71 1.0 0.15", "91 In3Ga 1.008 1.57 0.4 0.69", "92 In3Ga 1.044 1.44 0.5 0.62", "93 In2Ga 0.998 1.75 0.6 0.38", "94 In3Ga 0.975 2.23 0.5 1.81", "95 In3Ga 0.993 1.87 0.6 1.42", "96 In4 0.989 1.62 0.9 0.63", "97 InGa2 1.017 1.59 0.3 0.29", "98 In3 0.977 1.99 0.4 0.37", "99 In4 0.992 1.81 0.4 0.21", "100 In2Ga2 0.981 1.97 0.5 1.19", "101 In3 0.994 1.75 0.5 0.15", "102 In3Ga 0.994 1.73 0.8 0.83", "103 In4 1.002 1.77 0.8 0.86", "104 In4 1.015 1.48 0.4 0.51", "105 In3 0.980 2.14 0.4 0.00", "106 In4 0.984 1.88 0.7 0.86", "107 In3Ga 0.975 2.09 0.3 0.48", "108 In2Ga2 1.016 1.63 0.3 1.04", "109 In3Ga 0.973 2.01 0.6 0.65", "110 In4 1.020 1.52 1.2 0.39", "111 In3 1.002 1.64 0.9 0.36", "112 In4 0.977 1.97 0.8 0.27", "113 In4 1.003 1.69 0.6 0.48", "114 In2Ga 0.969 2.25 0.3 0.30", "115 In2Ga 0.981 2.19 0.2 0.10", "116 In2Ga2 1.006 1.82 0.7 1.24", "117 Ga2 0.996 1.71 0.5 0.26", "118 In3Ga 1.002 1.53 0.4 0.59", "119 In2Ga 1.032 1.55 0.3 0.24", "120 In3Ga 0.998 1.66 0.5 0.57", "121 In3 0.975 2.04 0.3 0.11", "122 In3 0.985 2.10 0.7 0.10", "123 In3Ga 0.970 2.13 0.6 1.30", "125 InGa2 1.022 1.51 0.3 0.47", "126 InGa2 1.058 1.46 0.5 0.82", "127 In4 1.006 1.56 0.9 0.47", "128 In3 1.011 1.62 0.3 0.26", "129 In4 0.971 1.84 0.4 1.23", "130 In4 1.026 1.53 1.1 0.68", "132 In2Ga 1.026 1.48 1.4 0.55", "133 In3 0.968 2.42 0.3 0.03", "134 In3Ga 1.040 1.60 1.0 1.35", "135 In2Ga 1.010 1.53 1.0 0.30", "136 In2Ga 0.980 1.94 0.7 0.84", "137 In4 0.984 1.77 0.4 0.63", "138 In2Ga2 0.992 1.66 0.8 0.93", "139 In2Ga 1.009 1.66 0.2 0.17", "140 In2Ga 1.030 1.60 0.6 0.53", "141 In2Ga 0.976 1.78 1.1 0.36", "142 In4 0.999 1.90 0.7 0.85", "143 In3Ga 0.996 1.80 1.0 0.17", "144 In4 0.990 1.82 0.9 1.12", "145 In2Ga 1.002 1.74 0.4 0.86", "146 In3Ga 0.979 1.79 0.7 0.49", "147 In3 0.985 1.95 0.9 0.12", "148 In2Ga 0.977 2.36 0.4 0.21", "149 In3 0.985 1.85 0.5 0.46", "150 In3 1.029 1.59 0.6 0.41", "151 In2Ga 0.972 2.38 0.2 0.10", "152 In3Ga 0.987 1.86 0.8 0.38", "153 In4 1.009 1.55 1.6 0.46", "154 InGa2 0.980 1.89 0.4 0.84", "155 In3 0.976 2.15 0.8 0.45", "156 In2Ga2 1.016 1.49 0.8 0.49", "157 In3 0.977 2.19 0.6 0.64", "158 In4 1.000 1.61 1.3 0.41", "159 In2Ga 1.013 1.64 0.6 0.41", "160 In4 0.982 1.86 0.4 0.56", "161 In4 0.987 2.11 0.8 0.65", "162 InGa2 1.010 1.64 0.4 0.92", "163 In3Ga 1.026 1.47 0.5 0.58", "164 In2Ga2 0.976 1.91 0.5 0.08", "165 In4 0.994 1.75 0.5 1.11", "166 In2Ga 0.975 2.38 0.8 0.41", "167 In4 0.995 1.62 1.2 0.35", "168 In4 0.971 2.30 0.8 0.85", "169 In3 0.981 1.96 0.8 0.27", "170 InGa2 0.986 2.28 0.3 0.52", "171 In3Ga 0.987 1.68 0.6 0.69", "172 In3Ga 1.026 1.47 0.3 0.31", "173 InGa2 1.027 1.54 0.5 0.96", "174 In2Ga 0.975 2.59 0.4 0.26", "175 InGa2 1.021 1.56 0.8 0.03", "176 In3Ga 1.065 1.44 0.4 1.08", "177 In4 0.976 2.20 1.3 0.76", "178 In3 1.007 1.63 0.3 0.42", "179 In2Ga 1.029 1.55 0.3 0.82"], "mean_eV": 0.56, "standard_deviation_eV": 0.36, "mean_by_metals_eV": {"In3": "0.23 at 19 sites", "In2Ga": "0.41 at 22 sites", "InGa2": "0.60 at 8 sites", "In4": "0.64 at 27 sites", "In3Ga": "0.77 at 21 sites", "In2Ga2": "0.83 at 7 sites"}}, "O_on_which_no_minimum_was_kept": {"In2Ga": 1, "In2Ga2": 1}, "cell's_gap_eV": {"r²SCAN": 1.39, "HSE06": 2.37, "DD-PBE0": 3.1, "HISS": 3.29, "HSE06, relaxed": 2.41}, "lowest_at_charge_+1": [{"site": "O 105 (In3)", "its_metals_in_the_perfect_film_(and_how_many_O_each_has)": "In at 2.00 Å (5 O), In at 2.01 Å (6 O), In at 2.13 Å (6 O)", "hydrogen_is": "a hydroxyl", "hydrogen": [{"nearest_O_Å": 0.979, "next_O_Å": 2.13, "between_those_O_Å": 2.66, "nearest_O's_metals": "In at 2.11 Å (5 O), In at 2.13 Å (6 O), In at 2.44 Å (6 O)", "Bader_charge_e": 0.62}], "H's_wavenumbers_cm⁻¹": [3519, 949, 794], "film's_change": {"furthest_move": "O by 0.44 Å"}, "atoms_within_3.5_Å_xyz": "H 0.00 0.00 0.00; O -0.35 -0.40 -0.82; O -1.34 -0.21 1.64; O 1.86 0.50 1.16; In -2.00 -1.47 0.01; In 1.19 -0.41 -2.27; In -1.72 1.20 -2.05; Ga 2.65 -1.20 0.77; O 0.30 1.47 -2.64; O -1.80 2.47 -0.35; O 2.82 -0.87 -1.14; In -2.04 1.81 1.83; O 1.51 2.92 -0.65; O 1.78 -2.81 0.45; Ga 2.63 2.05 0.50; O -3.21 -0.04 -1.21", "formation_energy_eV": {"r²SCAN": -1.17, "HSE06": -1.0, "DD-PBE0": -0.68, "HISS": -0.6, "HSE06, relaxed": -0.98}}, {"site": "O 75 (In3)", "its_metals_in_the_perfect_film_(and_how_many_O_each_has)": "In at 2.06 Å (5 O), In at 2.07 Å (5 O), In at 2.13 Å (6 O)", "hydrogen_is": "a hydroxyl", "hydrogen": [{"nearest_O_Å": 0.972, "next_O_Å": 2.44, "between_those_O_Å": 3.3, "nearest_O's_metals": "In at 2.19 Å (5 O), In at 2.20 Å (5 O), In at 2.33 Å (6 O)", "Bader_charge_e": 0.6}], "H's_wavenumbers_cm⁻¹": [3648, 880, 710], "film's_change": {"furthest_move": "O by 0.37 Å", "bonds_made": "1 In–O"}, "atoms_within_3.5_Å_xyz": "H 0.00 0.00 0.00; O 0.82 -0.52 0.00; O -1.75 1.04 1.35; O -1.93 -1.49 -0.65; In 1.48 -0.86 -2.05; In 0.47 -2.42 1.04; In 2.21 0.32 1.68; O 0.69 1.77 2.07; Ga -0.71 2.73 1.03; O -0.32 2.94 -0.79; O 0.82 -1.11 2.76; In -2.69 -1.02 1.17; O 1.76 1.12 -2.53; In -0.76 0.69 3.28; O -1.17 -0.16 -3.28", "formation_energy_eV": {"r²SCAN": -1.15, "HSE06": -0.97, "DD-PBE0": -0.65, "HISS": -0.59, "HSE06, relaxed": -0.94}}, {"site": "O 133 (In3)", "its_metals_in_the_perfect_film_(and_how_many_O_each_has)": "In at 2.04 Å (6 O), In at 2.05 Å (6 O), In at 2.15 Å (6 O)", "hydrogen_is": "a hydroxyl", "hydrogen": [{"nearest_O_Å": 0.967, "next_O_Å": 2.49, "between_those_O_Å": 3.01, "nearest_O's_metals": "In at 2.14 Å (6 O), In at 2.17 Å (6 O), In at 2.57 Å (6 O)", "Bader_charge_e": 0.58}], "H's_wavenumbers_cm⁻¹": [3732, 942, 519], "film's_change": {"furthest_move": "O by 0.38 Å", "bonds_broken": "1 Ga–O", "bonds_made": "1 In–O"}, "atoms_within_3.5_Å_xyz": "H 0.00 0.00 0.00; O 0.05 0.93 0.26; O 1.59 -1.46 1.24; In -1.73 1.28 1.47; In 1.85 1.80 -0.49; O -0.61 -0.39 2.54; In 1.40 0.33 2.36; O -2.98 0.06 0.19; O 2.53 -0.05 -1.59; In -0.05 -2.51 1.83; O -1.54 -2.70 0.34; O -1.90 -1.42 -2.23; Ga -2.85 0.01 -1.59; In 2.65 -1.86 -0.48; O 2.98 0.99 1.12; O 0.86 -2.95 -1.33; O 0.11 0.27 -3.34; Ga -1.07 -2.85 -1.44", "formation_energy_eV": {"r²SCAN": -1.13, "HSE06": -1.05, "DD-PBE0": -0.73, "HISS": -0.79, "HSE06, relaxed": -1.02}}], "lowest_H⁻_at_charge_−1,_from_185_starts": [{"hydrogen_is": "H on metal", "hydrogen": [{"nearest_O_Å": 2.395, "its_metals": "In at 1.74 Å (5 O), In at 2.09 Å (5 O)", "Bader_charge_e": -0.42}], "H's_wavenumbers_cm⁻¹": [1849, 654, 585], "film's_change": {"furthest_move": "O by 1.80 Å", "move_over_0.5_Å": "5 O, 1 Ga and 1 In", "bonds_broken": "5 In–O and 2 Ga–O", "bonds_made": "7 In–O"}, "atoms_within_3.5_Å_xyz": "H 0.00 0.00 0.00; In -0.43 0.96 -1.39; In 0.17 0.19 2.08; O 1.99 -0.59 1.20; O -0.59 -1.78 1.54; O -2.62 0.10 -0.80; O -1.83 1.12 1.91; In -2.33 -1.66 0.33; O 1.27 2.17 -1.57; Ga 2.08 -2.11 0.26; O 0.37 -0.32 -2.96; O 0.52 2.28 2.08; O -1.36 2.88 -0.43; O -1.40 -2.69 -1.25", "formation_energy_eV": {"r²SCAN": 1.17, "HSE06": 0.95, "DD-PBE0": 0.61, "HISS": 0.34, "HSE06, relaxed": 0.85}}, {"hydrogen_is": "H on metal", "hydrogen": [{"nearest_O_Å": 2.377, "its_metals": "In at 1.74 Å (5 O), In at 2.11 Å (5 O)", "Bader_charge_e": -0.43}], "H's_wavenumbers_cm⁻¹": [1848, 661, 566], "film's_change": {"furthest_move": "O by 1.63 Å", "move_over_0.5_Å": "4 O and 1 Ga", "bonds_broken": "3 In–O and 2 Ga–O", "bonds_made": "6 In–O"}, "atoms_within_3.5_Å_xyz": "H 0.00 0.00 0.00; In -0.40 0.96 -1.39; In 0.18 0.23 2.09; O 1.98 -0.51 1.21; O -0.47 -1.82 1.49; O -2.60 0.09 -0.80; Ga 1.85 -2.09 0.36; O -1.80 1.13 1.91; In -2.30 -1.68 0.32; O 1.31 2.16 -1.56; O 0.37 -0.33 -2.97; O 0.54 2.31 2.11; O -1.34 2.87 -0.44; O -1.38 -2.70 -1.26; O 2.20 -2.29 -1.47", "formation_energy_eV": {"r²SCAN": 1.19, "HSE06": 0.99, "DD-PBE0": 0.65, "HISS": 0.43, "HSE06, relaxed": 0.85}}], "level_(+1/−1)_with_H⁻_alone_at_−1,_from_the_conduction_edge_eV": {"r²SCAN": 1.17, "HSE06": 1.0, "DD-PBE0": 0.67, "HISS": 0.57, "HSE06, relaxed": 0.94}, "methods_agree_on_its_sign": true, "lowest_hydroxyls_beside_two_trapped_electrons_at_charge_−1,_from_386_starts": [{"hydrogen_is": "a hydroxyl", "hydrogen": [{"nearest_O_Å": 0.969, "next_O_Å": 2.19, "between_those_O_Å": 2.78, "nearest_O's_metals": "Ga at 2.24 Å (6 O), In at 2.26 Å (5 O), In at 2.28 Å (6 O)", "Bader_charge_e": 0.56}], "trapped_electrons": {"of_the_highest_filled_level": "In with 4 O has 22% (and gains 0.71 e), In with 5 O has 14% (and gains 0.42 e)", "closest_of_those_metals": "In–In at 2.96 Å, against 3.90 in the perfect film"}, "H's_wavenumbers_cm⁻¹": [3656, 870, 692], "film's_change": {"furthest_move": "O by 2.90 Å", "move_over_0.5_Å": "6 O, 3 In and 1 Ga", "bonds_broken": "8 In–O and 2 Ga–O", "bonds_made": "8 In–O"}, "atoms_within_3.5_Å_xyz": "H 0.00 0.00 0.00; O -0.39 0.70 -0.54; O -1.29 -0.98 1.48; O 0.15 -2.08 -1.11; Ga -2.33 0.31 0.49; In -0.96 -0.48 -2.40; In 2.04 1.02 1.41; In 2.15 -1.13 -1.38; O 2.50 1.01 -0.73; O -2.47 -0.94 -0.96; O 2.49 -1.15 0.73; In 0.95 2.30 -1.41; In -1.44 -2.60 0.09; O -1.75 1.66 1.84; In -0.32 0.40 3.09; O 0.98 -0.43 -3.08; O 1.40 3.00 0.63", "formation_energy_eV": {"r²SCAN": 0.62, "HSE06": 0.37, "DD-PBE0": 0.04, "HISS": 0.01, "HSE06, relaxed": 0.32}, "notes": ["It came from the search at a single site, whose runs are in that one's record.", "The film doesn't go back once this form is undone, but in r²SCAN stays 1.61 eV over where it began, which could hide a gain of its own."]}, {"hydrogen_is": "a hydroxyl", "hydrogen": [{"nearest_O_Å": 0.989, "next_O_Å": 1.85, "between_those_O_Å": 2.75, "nearest_O's_metals": "In at 2.12 Å (5 O), In at 2.17 Å (5 O)", "Bader_charge_e": 0.61}], "trapped_electrons": {"of_the_highest_filled_level": "In with 4 O has 31% (and gains 0.86 e)"}, "H's_wavenumbers_cm⁻¹": [3289, 1068, 862], "film's_change": {"furthest_move": "O by 1.58 Å", "move_over_0.5_Å": "1 O", "bonds_broken": "1 In–O", "bonds_made": "2 In–O"}, "atoms_within_3.5_Å_xyz": "H 0.00 0.00 0.00; O -0.82 -0.54 -0.11; O 1.77 0.11 0.52; In -1.82 -0.27 1.73; In 1.38 -1.70 1.49; In -1.94 0.23 -1.80; O -0.86 1.72 1.91; O -0.15 0.54 -2.77; In 2.52 -0.21 -1.40; O 1.41 -2.09 -1.67; O -0.61 -2.05 2.16; In -0.37 -3.08 -0.98; O -1.33 -2.00 -2.53", "formation_energy_eV": {"r²SCAN": 0.99, "HSE06": 0.9, "DD-PBE0": 0.6, "HISS": 0.77, "HSE06, relaxed": 0.86}, "notes": ["Here, in r²SCAN, the highest filled level lies over the conduction edge or within 0.3 eV of it, so in a larger cell the band may take its electrons."]}, {"hydrogen_is": "a hydroxyl", "hydrogen": [{"nearest_O_Å": 0.983, "next_O_Å": 1.84, "between_those_O_Å": 2.74, "nearest_O's_metals": "In at 2.16 Å (5 O), In at 2.29 Å (6 O), In at 2.44 Å (7 O)", "Bader_charge_e": 0.61}], "trapped_electrons": {"of_the_highest_filled_level": "In with 5 O has 20% (and gains 0.61 e), In with 5 O has 7% (and gains 0.24 e)", "closest_of_those_metals": "In–In at 3.00 Å, against 3.56 in the perfect film"}, "H's_wavenumbers_cm⁻¹": [3380, 1026, 746], "film's_change": {"furthest_move": "O by 3.03 Å", "move_over_0.5_Å": "2 O and 1 In", "bonds_broken": "6 In–O", "bonds_made": "4 In–O"}, "atoms_within_3.5_Å_xyz": "H 0.00 0.00 0.00; O -0.18 -0.96 0.08; O 0.37 1.63 0.77; O 0.24 0.93 -2.08; In 1.28 -1.26 1.82; In -2.23 -1.38 0.60; O 2.23 -1.61 -0.33; In 1.97 -0.38 -2.06; O -0.34 -0.26 2.85; In -0.40 2.78 -0.84; In -1.20 1.58 2.23; In 0.58 -3.04 -0.96; O -2.28 2.44 0.51; O -2.85 -0.68 -1.81; In 2.25 2.12 1.56; O 2.84 0.17 1.98", "formation_energy_eV": {"r²SCAN": 1.04, "HSE06": 0.91, "DD-PBE0": 0.63, "HISS": 0.84, "HSE06, relaxed": 0.85}, "notes": ["Here, in r²SCAN and HSE06, the highest filled level lies over the conduction edge or within 0.3 eV of it, so in a larger cell the band may take its electrons.", "The film doesn't go back once this form is undone, but in r²SCAN stays 1.42 eV over where it began, which could hide a gain of its own."]}, {"hydrogen_is": "a hydroxyl", "hydrogen": [{"nearest_O_Å": 0.97, "next_O_Å": 2.07, "between_those_O_Å": 2.73, "nearest_O's_metals": "In at 2.23 Å (6 O), In at 2.33 Å (5 O)", "Bader_charge_e": 0.58}], "trapped_electrons": {"of_the_highest_filled_level": "In with 3 O has 24% (and gains 0.71 e), In with 5 O has 14% (and gains 0.35 e)", "closest_of_those_metals": "In–In at 2.89 Å, against 3.46 in the perfect film"}, "H's_wavenumbers_cm⁻¹": [3663, 913, 628], "film's_change": {"furthest_move": "O by 2.62 Å", "move_over_0.5_Å": "3 O and 2 In", "bonds_broken": "5 In–O", "bonds_made": "5 In–O and 1 Ga–O"}, "atoms_within_3.5_Å_xyz": "H 0.00 0.00 0.00; O -0.25 0.16 -0.92; O 1.66 -1.09 0.59; O -0.99 0.71 1.92; Ga 0.04 2.26 1.50; In -1.41 2.05 -1.13; In -2.03 -1.25 -1.46; In 2.09 -1.23 -1.44; O 0.50 2.84 -0.31; O 1.50 1.23 2.49; O -2.95 0.65 -1.26; In -2.20 -2.08 1.29; In 1.09 -3.04 0.91; O 0.80 -2.97 -1.37; O 2.68 0.61 -2.11; O -0.91 -0.93 -3.21; O -1.86 2.79 0.91", "formation_energy_eV": {"r²SCAN": 1.11, "HSE06": 0.9, "DD-PBE0": 0.58, "HISS": 0.56, "HSE06, relaxed": 0.87}, "notes": ["The film doesn't go back once this form is undone, but in r²SCAN stays 1.27 eV over where it began, which could hide a gain of its own."]}], "that_level_with_the_lower_of_H⁻_and_a_hydroxyl_beside_two_trapped_electrons_eV": {"r²SCAN": 0.9, "HSE06": 0.71, "DD-PBE0": 0.39, "HISS": 0.4, "HSE06, relaxed": 0.67}, "methods_agree_on_that_one's_sign": true, "notes": ["The defect was undone at 74 minima of charge +1, and the film gained under 0.05 eV at each.", "At 540 eV, 1 of the search's low minima became the same structure as another, which is counted once."], "run_times": ["rough r²SCAN relaxations of a search, in our DFT code, 187 runs (180 to 181 atoms): 101 to 3,475 s each on 4 vCPUs (AMD EPYC, Intel Xeon).", "r²SCAN single points at the search's sites, with the search for lower states, in our DFT code, 5 runs (181 atoms): 40 to 105 s each on one H200.", "r²SCAN relaxation and single point, in our DFT code, 11 runs (181 atoms): 12 to 18 s each on one H200.", "single points in HSE06, DD-PBE0, HISS, with the search for lower states, in our DFT code, 24 runs (180 to 181 atoms): 37 to 60 s each on one H200.", "HSE06 relaxation and single point, in our DFT code, 12 runs (180 to 181 atoms): 20 to 24 s each on one H200.", "r²SCAN relaxation and single point, in our DFT code, 6 runs (180 to 181 atoms): 222 to 788 s each on 8 vCPUs (AMD EPYC, Intel Xeon).", "rough r²SCAN relaxations of a search, in our DFT code (180 atoms): 71 s on 8 vCPUs (AMD EPYC).", "single points in r²SCAN, HSE06, DD-PBE0, HISS, with the search for lower states, in our DFT code (180 atoms): 144 s on one H200.", "single points in HSE06, with the search for lower states, in our DFT code (180 atoms): 40 s on one H200.", "the whole cell's rough r²SCAN force constants, by finite differences, in our DFT code, 21 runs (181 atoms): 129 to 201 s each on one H200.", "r²SCAN saddle search and single point, in our DFT code, 12 runs (181 atoms): 13 to 21 s each on one H200.", "HSE06 saddle search and single point, in our DFT code, 12 runs (181 atoms): 28 to 44 s each on one H200.", "the molecule H₂ in each method, in our DFT code (2 atoms): 44 s on one H200.", "r²SCAN saddle search and single point, in our DFT code, 5 runs (181 atoms): 230 to 362 s each on 8 vCPUs (AMD EPYC, Intel Xeon).", "single points in HSE06, DD-PBE0, HISS, with the search for lower states, in our DFT code, 5 runs (181 atoms): 44 to 59 s each on one H100.", "HSE06 saddle search and single point, in our DFT code, 5 runs (181 atoms): 32 to 43 s each on one H100.", "the whole cell's rough r²SCAN force constants, by finite differences, in our DFT code, 5 runs (181 atoms): 157 to 197 s each on one H100.", "r²SCAN force constants by finite differences, in our DFT code, 11 runs (181 atoms): 10 to 19 s each on one H200.", "single points in HSE06, DD-PBE0, HISS, with the search for lower states, in our DFT code, 3 runs (181 atoms): 892 to 1,002 s each on 16 vCPUs (AMD EPYC).", "HSE06 relaxation and single point, in our DFT code, 3 runs (181 atoms): 668 to 1,978 s each on 16 vCPUs (Intel Xeon).", "r²SCAN force constants by finite differences, in our DFT code, 3 runs (181 atoms): 369 to 1,304 s each on 8 vCPUs (AMD EPYC, Intel Xeon)."]}